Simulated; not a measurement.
{"formula": "Na8GeAs4", "space_group": "Fd-3m", "property": "point defect", "of": {"defect": "Nd on Na's site", "site": ["Na", "16c", 0, 0, 0]}, "method": {"name": "HSE06 supercell at one k-point, with the atoms held where r²SCAN left them after a search in PBEsol, and corrected for its size, with the 4f electrons of Nd held in the core, as many as Nd³⁺ has", "program": "VASP 6.6.1, with our DFT code for the band gap and the permittivities, and pydefect 0.10.1 for the correction", "known_error": "This sort of defect wasn't checked systematically, but donors' levels deeper than 0.1 eV were 0.3 eV from measured ones on average, and anion vacancies' 0.5 eV; any level at which the 4f shell of Nd gains or loses an electron is missing, and so is any charge that needs one."}, "notes": ["The 4f electrons of Nd are held in the core, so any band edge, level or trapping that they would bring is left out.", "Only the nearest neighbours are listed, so longer bonds may be left out."], "caution": "Some of these results are doubtful; see the notes after them.", "values": {"host_band_gap_eV": 0.71, "stable_charges": null, "transition_levels": [{"charges": "+2/+1", "above_valence_band_eV": null, "below_conduction_band_eV": null}, {"charges": "+1/0", "above_valence_band_eV": null, "below_conduction_band_eV": null}]}, "structure": {"origin_choice": 2, "cell": {"a": 13.732}, "sites": [["Na", "16c", 0, 0, 0], ["Na", "48f", 0.3986, 0.125, 0.125], ["Ge", "8a", 0.125, 0.125, 0.125], ["As", "32e", 0.2304, 0.2304, 0.2304]], "relaxed_in": "r²SCAN", "starting_structure": "a guess, made by putting other elements into another crystal's structure, and relaxing or resizing it with learned potentials"}, "ground_state": {"method": "r²SCAN", "program": "our DFT code", "energy_above_hull_meV_per_atom": 0, "magnetic_order": "none"}, "notes_on_the_results": {"notes": ["Charges from +2 to 0 were calculated, in a supercell of 52 atoms whose images lie 9.7 Å apart. There, at one mean-value k-point, away from Γ, VASP relaxed eleven defect structures with PBEsol, and then, with r²SCAN, the best at each charge that the defect held. A relaxation stops, often at its first step in the second functional, once it is predicted to gain under 4 meV more in the first or 8 meV in the second, and that gain is counted. One that runs out of steps may have up to 50 meV left. The size correction (after Kumagai and Oba) uses a static permittivity of 10.3, from our DFT code's perturbation theory with r²SCAN. That functional gives this crystal a direct gap of only 0.44 eV, so the permittivity is a rough one, from a coarse k-mesh that avoids the points of high symmetry. Of two sites it is on the one that is lowest at a charge of +2, by 0.52 eV in PBEsol. Its other charges were started only there, and on another site its levels may differ.", "VASP then ran HSE06 on two of the defect's structures and on the perfect cell, with the atoms held. Those are the states that were stable in r²SCAN or might become so, and the hybrid hasn't tested any other charge. The valence-band top is the perfect cell's highest level, moved by r²SCAN's step from its k-point to the true top, and the gap of 0.7 eV is HSE06's by our DFT code.", "As the Fermi level rises through the gap, the defect's charge seems to go from +2 to +1, then 0. (+2/+1) isn't settled: at a charge of +1, the search for a trapped electron found only one that has at most a quarter of its orbital on any one atom, and whose depth this method can't give. (+1/0) isn't settled: at a charge of +1, the search for a trapped electron found only one that has at most a quarter of its orbital on any one atom, and whose depth this method can't give. It isn't known whether the defect can turn negative.", "Counting from the valence-band top, the study from r²SCAN's energies, in the same gap, has (+2/+1) not settled; (+1/0) not settled. Not all of that study's levels are settled.", "At a charge of +2, it has 2 Ge at 3.07 Å, 6 As at 3.11 to 3.14 Å and 6 Na at 3.35 Å, where Na had 2 Ge at 2.97 Å, 6 Na at 3.17 Å and 6 As at 3.19 Å.", "These further numbers aren't settled. By HSE06's own states, at +2 and +1, (+2/+1) lies 0.24 eV inside the conduction band.", "The remaining notes are on the crystal's structure and ground state.", "In r²SCAN, a gap as narrow as this crystal's is often half the real one, or less."]}, "run_times": {"this_property": ["Our DFT code, r²SCAN single point (26 atoms, 16 k-points): 12 s on 4 vCPUs (Intel Xeon).", "Our DFT code, HSE06 single point with band energies (26 atoms, 3×3×3 k-mesh, bands at 1 k-point): 44 s on 32 vCPUs (AMD EPYC).", "Our DFT code, r²SCAN single point with band energies (26 atoms, 3×3×3 k-mesh, bands at 4 k-points): 25 s on 4 vCPUs (Intel Xeon).", "Our DFT code, r²SCAN DFPT permittivity and Born charges with their ground state (26 atoms, 16 k-points): 5.1 min on 16 vCPUs (AMD EPYC).", "Our DFT code, r²SCAN DFPT Γ-point phonons with their ground state (26 atoms, 16 k-points): 27 min on 16 vCPUs (Intel Xeon).", "pydefect, finite-size charge corrections, 15 runs: 2 to 4 s each on 4 vCPUs (AMD EPYC), summing to 38 s.", "Its runs, timed or not, include those on the perfect crystal, and the semilocal search for the defect's structures."]}}